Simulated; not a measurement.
{"formula": "YNi4Pt", "space_group": "F-43m", "property": "optical response and colour of a metal", "method": {"name": "r²SCAN", "program": "dft", "known_error": "In our tests on 21 metals, its reflectance near 633 nm missed the measured one by 4 percentage points in the median, but by 19 to 28 in copper, TiN and AuAl₂, and in an earlier test by 38 in VN."}, "notes": ["The spectrum is that of independent particles, without local fields or spin–orbit coupling. The free electrons' damping isn't calculated, but taken as 0.1 eV. The transitions between bands are smeared by 0.1 eV, and their lifetimes, which would smooth peaks and dips, are left out.", "A reflectance is a flat surface's at normal incidence, and the colour is that of its mirror reflection in daylight. They and ε are means over polarisations. The film is free-standing and has that mean ε, and the sunlight is AM1.5G. The sphere is far smaller than the wavelength, and a value for a range is a mean over photon energy.", "These are the figures of the magnetic order that is given, and can change much with that order. The plasma energy and colour can be far off if the moments are false.", "The lowest plasmon is taken as the first energy at which ε₁ rises through zero with an ε₂ under 2, or under 5 if that zero is sharp.", "The remaining notes are on the crystal's structure and ground state.", "r²SCAN can give a metal moments that are too large, or that the real one lacks, and can choose the wrong order."], "values": {"unscreened_plasma_energy_of_free_electrons_eV": 3.26, "lowest_plasmon_eV": null, "interband_onset_eV": null, "reflectance_percent": {"450 nm": 61, "550 nm": 61, "633 nm": 62, "650 nm": 63}, "permittivity_at_633_nm": {"ε1": -6.9, "ε2": 22}, "interband_ε2": {"0.5 eV": 69, "0.75 eV": 59, "1 eV": 58, "1.25 eV": 47, "1.5 eV": 36, "2 eV": 21, "3 eV": 9.8, "5 eV": 8.0}, "plasmonic_quality_−ε1/ε2_at_633_nm": 0.32, "colour_CIELAB": {"L*": 82, "a*": 0, "b*": 0, "C*": 0}, "sunlight_absorbed_by_an_opaque_piece_percent": 36, "daylight_through_a_10_nm_film_percent": 21, "absorption_of_a_small_sphere_in_water_um2_per_um3": {"400 to 700 nm": 17, "700 to 1350 nm": 3.6}, "mean_interband_ε2_from_800_to_2500_nm": 54}, "structure": {"cell": {"a": 6.874}, "sites": [["Y", "4a", 0, 0, 0], ["Ni", "16e", 0.6228, 0.6228, 0.6228], ["Pt", "4c", 0.25, 0.25, 0.25]], "relaxed_in": "r²SCAN", "starting_structure": "a calculated one from the Alexandria database"}, "ground_state": {"method": "r²SCAN", "program": "dft", "energy_above_hull_meV_per_atom": 99, "magnetic_order": "ferromagnetic"}, "notes_on_the_results": {"notes": ["The mean ε₁ first rises through zero at 0.44 eV, but with an ε₂ of 75 that is too damped to count as a plasmon. The mean ε has no plasmon up to 24 eV.", "Up to 8 eV, the mean ε₂ of the transitions between bands has a local peak of 10 at 4.4 eV. It is already over 1 at 0.3 eV, the lowest energy that is looked at, so no onset is given.", "Between 0.5 and 5 eV, a small sphere of it in water absorbs with its most prominent peak at 3.52 eV, where its cross-section for each volume is 52 μm² per μm³ and ε is −1.8 + 6.9i. By 5 eV that cross-section has risen further, to 63. The sphere's plasmon needs ε₁ near −3.5 and a small ε₂.", "The remaining notes are on the crystal's structure and ground state.", "The crystal lies 99 meV per atom above another structure of this formula, one built by analogy with a form of LaNi₄Pt, in space group Cmmm."]}, "run_times": {"this_property": ["r²SCAN single point with independent-particle optics (6 atoms, 10×10×10 k-mesh, 108 bands, k·p interpolation between the k-points, spin-polarised): 1.8 min on 4 vCPUs (Intel Xeon)."]}}